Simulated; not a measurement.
{"formula": "Sr3Ca3SnS8", "space_group": "R-3m", "property": "relaxed structure and formation energy", "method": {"name": "r²SCAN+rVV10", "program": "dft", "known_error": "On compounds with a large volume per atom in our tests, it missed measured formation enthalpies by 0.06 eV per atom and volumes by 1.7% on average. Its competing phases and elements may have used any of our builds. Put on one zero, their energies agreed within 0.13 meV per atom in nine of ten, but about one magnetic run in fifty ended in another state."}, "notes": ["A learned potential took the relaxation's first steps, and DFT finished it. No distortion of lower symmetry was looked for, except any that an order of spins or orbitals brings, so the crystal may be unstable against one.", "The values with spin–orbit coupling rest on a further run, with no atom moved. All the others leave it out.", "The hull is built from a list of measured and predicted phases of these elements, in the same method. Most of those were relaxed by a learned potential and then loosely by DFT, which in a few left the potential's cell as it was.", "A label such as S1 counts that element's sites, in the structure's order.", "Our list of phases has no other structure of this formula, so none was compared.", "The gap in r²SCAN+rVV10 is typically 20 to 30% too narrow, by our tests."], "structure": {"cell": {"a": 8.135, "c": 20.4}, "sites": [["Sr", "9d", 0.5, 0, 0.5], ["Ca", "9e", 0.5, 0, 0], ["Sn", "3a", 0, 0, 0], ["S", "6c", 0, 0, 0.2545], ["S", "18h", 0.1533, 0.8467, 0.0721]], "relaxed_in": "r²SCAN+rVV10", "before_relaxation": {"source": "a calculated one from the Alexandria database", "space_group": "R-3m", "cell": {"a": 8.207, "c": 20.567}, "sites": [["Sr", "9d", 0.5, 0, 0.5], ["Ca", "9e", 0.5, 0, 0], ["Sn", "3a", 0, 0, 0], ["S", "6c", 0, 0, 0.2545], ["S", "18h", 0.1533, 0.8467, 0.0721]]}}, "values": {"formation_energy_eV_per_atom": -2.067, "energy_above_hull_meV_per_atom": 38, "cohesive_energy_eV_per_atom": 4.77, "band_gap_eV": 1.44, "gap_is_direct": true, "least_direct_gap_eV": 1.44, "density_g_per_cm3": 3.23, "volume_Å3_per_atom": 25.98, "magnetic_order": "none", "formation_energy_with_spin_orbit_eV_per_atom": -2.066, "band_gap_with_spin_orbit_eV": 1.41, "least_direct_gap_with_spin_orbit_eV": 1.41, "dimensions_of_bonding": 3, "is_polar": false, "nearest_neighbours_Å": {"Sn–S": 2.61, "Ca–S": 2.85, "Sr–S": 2.95}, "neighbours": {"Sr": "6 S (2 at 2.95 and 4 at 2.97 Å) [SrS₆ octahedron, angles 78 to 102°]", "Ca": "6 S (2 at 2.85 and 4 at 2.86 Å) [CaS₆ octahedron, angles 79 to 101°]", "Sn": "6 S at 2.61 Å [SnS₆ octahedron]", "S1": "3 Ca at 2.85 Å and 3 Sr at 2.95 Å", "S2": "1 Sn at 2.61 Å, 2 Ca at 2.86 Å and 2 Sr at 2.97 Å"}, "lowest_mixture_of_other_formulas": [{"formula": "CaS", "space_group": "Fm-3m", "share_of_atoms": 0.4, "formation_energy_eV_per_atom": -2.485, "structure_is_from": "the Materials Project"}, {"formula": "SrSnS3", "space_group": "Pnma", "share_of_atoms": 0.333, "formation_energy_eV_per_atom": -1.339, "structure_is_from": "the Materials Project"}, {"formula": "SrS", "space_group": "Fm-3m", "share_of_atoms": 0.267, "formation_energy_eV_per_atom": -2.489, "structure_is_from": "the Materials Project"}], "energy_above_that_mixture_meV_per_atom": 38}, "notes_on_the_results": {"notes": ["Through its 6 S, Sr shares edges with 4 Sr, 4 Ca and 2 Sn, and corners with 6 Ca. Through its 6 S, Ca shares edges with 4 Sr, 4 Ca and 2 Sn, and corners with 6 Sr. Through its 6 S, Sn shares edges with 6 Sr and 6 Ca.", "The formation energy is relative to fcc Sr (ferromagnetic in r²SCAN+rVV10, unlike the real metal; the moments lower that metal by about 8 meV per Sr atom), fcc Ca, grey Sn and orthorhombic S₈.", "No moments survive from a start with parallel spins.", "The band gap is direct, at Γ."]}, "run_times": {"relaxation_and_ground_state": ["The learned potential PET-MAD, first guess at the structure, which DFT may not use (15 atoms): 24 s on 4 vCPUs (AMD EPYC).", "r²SCAN+rVV10 single point, 3 runs (15 atoms): from 8 s (16 k-points) to 18 s (5×5×5 k-mesh) on 4 vCPUs (AMD EPYC), summing to 40 s.", "r²SCAN+rVV10 relaxation (15 atoms, 3×3×3 k-mesh, 5 steps): 18 s on 4 vCPUs (AMD EPYC).", "r²SCAN+rVV10 single point with band energies (15 atoms, 3×3×3 k-mesh, bands at 35 k-points): 8 s on 16 vCPUs (AMD EPYC).", "r²SCAN+rVV10 single point with band energies (15 atoms, 3×3×3 k-mesh, bands at 3 k-points): 11 s on 4 vCPUs (AMD EPYC).", "r²SCAN+rVV10+SOC single point with band energies (15 atoms, 16 k-points, bands at 7 k-points): 15 s on 16 vCPUs (AMD EPYC).", "Together these used 12 vCPU-minutes."]}}